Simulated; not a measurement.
{"formula": "K3WO(SH)S3", "space_group": "Pmn2_1", "property": "large polarons", "method": {"name": "r²SCAN+rVV10, by Fröhlich's model and Feynman's solution of it, from the band masses, the Born charges and the vibrations at Γ, with the response to a field in r²SCAN", "program": "dft", "known_error": "In our tests on six simple semiconductors and halides, the electrons' coupling lay within 20% of the value that follows from measurements in five (listed by Devreese, arXiv:cond-mat/0004497) and was half of it in CuCl (whose measured phonon we took from memory), and holes, edges of d or f bands and compounds of Pb, Bi or Po weren't tested."}, "notes": ["Spin–orbit coupling is left out. Where an edge is made of the levels of W, other than s levels, it can change that carrier's mass severalfold, and the other values change with the mass.", "Masses are in electron masses, at the polar phonons' energy from each band edge, and α is the Fröhlich coupling. The model leaves out short-range forces, which can trap a carrier whatever its α.", "Here k is in the reciprocal vectors of the cell that is given.", "The remaining notes are on the crystal's structure and ground state.", "The gap in r²SCAN+rVV10 is typically 20 to 30% too narrow, by our tests."], "structure": {"cell": {"a": 9.514, "b": 6.338, "c": 8.037}, "sites": [["K", "2a", 0, -0.0006, 0], ["K", "4b", 0.2285, 0.6079, 0.2557], ["W", "2a", 0, 0.9968, 0.51], ["O", "2a", 0, 0.8681, 0.3176], ["H", "2a", 0, 0.5911, 0.8243], ["S", "2a", 0, 0.3424, 0.4767], ["S", "2a", 0, 0.4964, 0.9744], ["S", "4b", 0.1888, 0.8999, 0.6507]], "relaxed_in": "r²SCAN+rVV10", "starting_structure": "a calculated one from the Materials Project"}, "values": {"electron_frohlich_coupling": 4.91, "electron_polaron_binding_meV": 132, "electron_polaron_mass_m_e": 9.9, "hole_frohlich_coupling": null, "hole_polaron_binding_meV": null, "hole_polaron_mass_m_e": null, "mean_longitudinal_polar_phonon_meV": 25}, "ground_state": {"method": "r²SCAN+rVV10", "program": "dft", "energy_above_hull_meV_per_atom": 0, "magnetic_order": "none"}, "notes_on_the_results": {"notes": ["ε∞ is 3.37 and ε₀ is 5.93, and 1/ε∞ − 1/ε₀, as a mean over directions, is 0.128. The longitudinal polar modes that screen most lie between 15 and 60 meV. One mean stands for them only roughly.", "Electrons, at the zone-boundary point k = (0, 0.5, 0): the conductivity mass is 2.3, and α uses ⟨√m⟩² = 2.5. Summed over the polar modes, α is 4.91, and with a mean phonon of 25 meV the length √(ħ/2mω) is 7.8 Å. The polaron is bound by 132 meV, and its mass is 9.9. With the band's anisotropy, the coupling adds to the polaron's mass, to first order, as α = 5.44 would in a round band. By direction and band, the masses run from about 1.5 to 5.2 or more, so one mass stands for them only roughly.", "Holes, at the zone-boundary point k = (0, 0.5, 0): the conductivity mass is 3.8, and α uses ⟨√m⟩² = 3.9. Summed over the polar modes, α is 6.20, and with a mean phonon of 25 meV the length √(ħ/2mω) is 6.2 Å. The polaron is bound by 175 meV, and its mass is 41. With the band's anisotropy, the coupling adds to the polaron's mass, to first order, as α = 7.34 would in a round band. By direction and band, the masses run from about 1.9 to 15 or more, so one mass stands for them only roughly. The polaron's binding and mass are unsure, since so strongly coupled a carrier may well trap itself and hop, which a large polaron's model doesn't describe. None of these numbers for the holes counts as a value, since in r²SCAN+rVV10 another valley at the zone-boundary point k = (0.5, 0, 0.5), or a flat stretch of the band, lies within 0.05 eV of their edge, and the model leaves that out.", "Each band within 0.12 eV of an edge is calculated out to 0.4 Å⁻¹ from it, and interpolated smoothly between the calculated directions. The conductivity mass is from the carriers' mean squared speed in those bands, by Boltzmann's weights. Their kT is set to two fifths of the phonons' energy, so that a parabolic band's current would be carried at that energy.", "For the coupling and the range of masses, a band is taken as a parabola in each direction, which understates α and the polaron's mass where it flattens further out. Where it doesn't reach the phonons' energy, the parabola is fitted where it comes nearest to that, and is rough. In the coupling, a split-off band counts by its Boltzmann factor at 300 K, or is left out if it's over 0.04 eV away and flat in some direction. A polaron's mass is the conductivity mass times the factor that Feynman's whole solution gives for the ellipsoid that best fits its band."]}, "run_times": {"this_property": ["r²SCAN+rVV10 finite-difference Γ-point phonons with their ground state (20 atoms, 36 k-points): 2.2 min on 16 vCPUs (AMD EPYC).", "r²SCAN DFPT permittivity and Born charges with their ground state (20 atoms, 36 k-points, further k-points of its own for the field's response): 18 s on 16 vCPUs (AMD EPYC).", "r²SCAN+rVV10 single point with band energies (20 atoms, 24 k-points, bands at 56 k-points): 12 s on 16 vCPUs (AMD EPYC).", "r²SCAN+rVV10 single point with band energies, 3 runs (20 atoms, 24 k-points, bands at 4 k-points): 14 to 26 s each on 4 vCPUs, summing to 63 s.", "Together these used 48 vCPU-minutes."]}}